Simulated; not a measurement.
{"formula": "Ta5Nb4Ir", "space_group": "P4/mmm", "property": "relaxed structure and formation energy", "method": {"name": "r²SCAN", "program": "dft", "known_error": "On alloys and other crystals with few anions or none in our tests, it missed measured formation enthalpies by 0.05 eV per atom and volumes by 1.5% on average. Its competing phases and elements may have used any of our builds. Put on one zero, their energies agreed within 0.13 meV per atom in nine of ten, but about one magnetic run in fifty ended in another state."}, "notes": ["A learned potential took the relaxation's first steps, and DFT finished it. No distortion of lower symmetry was looked for, except any that an order of spins or orbitals brings, so the crystal may be unstable against one.", "The values with spin–orbit coupling rest on a further run, with no atom moved. All the others leave it out.", "The hull is built from a list of measured and predicted phases of these elements, in the same method. Most of those were relaxed by a learned potential and then loosely by DFT, which in a few left the potential's cell as it was.", "In our tests the cohesive energies of 22 transition metals missed by 0.4 eV per atom on average, and a compound carries its elements' errors in proportion.", "The states at the Fermi level are averaged over about 0.1 eV.", "A label such as Ta1 counts that element's sites, in the structure's order.", "The formation energy is relative to bcc Ta, bcc Nb and fcc Ir.", "Our list of phases has no other structure of this formula, so none was compared."], "structure": {"cell": {"a": 3.282, "c": 16.341}, "sites": [["Ta", "1a", 0, 0, 0], ["Ta", "2g", 0, 0, 0.2055], ["Ta", "2g", 0, 0, 0.4052], ["Nb", "2h", 0.5, 0.5, 0.1016], ["Nb", "2h", 0.5, 0.5, 0.3048], ["Ir", "1d", 0.5, 0.5, 0.5]], "relaxed_in": "r²SCAN", "before_relaxation": {"source": "a calculated one from the Alexandria database", "space_group": "P4/mmm", "cell": {"a": 3.296, "c": 16.395}, "sites": [["Ta", "1a", 0, 0, 0], ["Ta", "2g", 0, 0, 0.2052], ["Ta", "2g", 0, 0, 0.405], ["Nb", "2h", 0.5, 0.5, 0.1014], ["Nb", "2h", 0.5, 0.5, 0.3044], ["Ir", "1d", 0.5, 0.5, 0.5]]}}, "values": {"formation_energy_eV_per_atom": -0.145, "energy_above_hull_meV_per_atom": 75, "cohesive_energy_eV_per_atom": 7.41, "band_gap_eV": 0.0, "states_at_fermi_level_per_eV_per_atom": 1.1, "unenhanced_sommerfeld_coefficient_mJ_per_K2_per_mol_of_atoms": 2.6, "density_g_per_cm3": 13.85, "volume_Å3_per_atom": 17.6, "magnetic_order": "none", "formation_energy_with_spin_orbit_eV_per_atom": -0.149, "band_gap_with_spin_orbit_eV": 0.0, "states_at_fermi_level_with_spin_orbit_per_eV_per_atom": 1.11, "dimensions_of_bonding": 3, "is_polar": false, "nearest_neighbours_Å": {"Ta–Ir": 2.79, "Ta–Nb": 2.83}, "neighbours": {"Ta1": "8 Nb at 2.85 Å and 6 Ta (4 at 3.28 and 2 at 3.36 Å)", "Ta2": "8 Nb (4 at 2.83 and 4 at 2.88 Å) and 6 Ta (1 at 3.26, 4 at 3.28 and 1 at 3.36 Å)", "Ta3": "4 Ir at 2.79 Å, 4 Nb at 2.84 Å and 6 Ta (1 at 3.10, 1 at 3.26 and 4 at 3.28 Å)", "Nb1": "8 Ta (4 at 2.85 and 4 at 2.88 Å) and 6 Nb (4 at 3.28 and 2 at 3.32 Å)", "Nb2": "8 Ta (4 at 2.83 and 4 at 2.84 Å), 1 Ir at 3.19 Å and 5 Nb (4 at 3.28 and 1 at 3.32 Å)", "Ir": "8 Ta at 2.79 Å, 2 Nb at 3.19 Å and 4 Ir at 3.28 Å"}, "lowest_mixture_of_other_formulas": [{"formula": "Ta2Nb3", "space_group": "C2/m", "share_of_atoms": 0.412, "formation_energy_eV_per_atom": -0.005, "structure_is_by_analogy": true}, {"formula": "Ta3Ir", "space_group": "Pm-3n", "share_of_atoms": 0.4, "formation_energy_eV_per_atom": -0.542, "structure_is_by_analogy": true}, {"formula": "Ta3Nb13", "space_group": "Amm2", "share_of_atoms": 0.188, "formation_energy_eV_per_atom": -0.003, "structure_is_from": "Alexandria"}], "energy_above_that_mixture_meV_per_atom": 75}, "notes_on_the_results": {"notes": ["No lower state came from starting with parallel or opposed spins."]}, "run_times": {"relaxation_and_ground_state": ["The learned potential PET-MAD, first guess at the structure, which DFT may not use (10 atoms): 12 s on 4 vCPUs (AMD EPYC).", "r²SCAN single point, 16 runs (10 atoms): from 11 s (50 k-points, spin-polarised) to 29 s (256 k-points, spin-polarised, light settings) on 4 vCPUs (AMD EPYC), summing to 4.8 min.", "r²SCAN single point, 4 runs (20 atoms, 128 k-points, spin-polarised, light settings): 14 to 16 s each on 16 vCPUs (AMD EPYC), summing to 62 s.", "r²SCAN relaxation, 2 runs (10 atoms): 8 s (256 k-points, 5 steps) and 13 s (484 k-points, 4 steps) on 16 vCPUs (AMD EPYC).", "r²SCAN single point with band energies (10 atoms, 288 k-points, bands at 141 k-points): 10 s on 16 vCPUs (AMD EPYC).", "r²SCAN single point with density of states (10 atoms, 98 k-points, 784-point k-mesh for the density of states): 16 s on 4 vCPUs (AMD EPYC).", "r²SCAN+SOC single point with density of states (10 atoms, 98 k-points, 784-point k-mesh for the density of states): 23 s on 16 vCPUs (AMD EPYC).", "Together these used 52 vCPU-minutes."]}}